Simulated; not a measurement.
{"formula": "LaNi2Pt3", "space_group": "P6/mmm", "property": "altermagnetism and spin splitting", "method": {"name": "r²SCAN", "program": "dft", "known_error": "Its classing of a given order agreed with a second analysis for all 137 antiferromagnets in our tests, so it is as sure as the calculated order and structure."}, "notes": ["The values leave out spin–orbit coupling."], "caution": "The crystal's structure or ground state is in some doubt; see the notes after the results.", "structure": {"cell": {"a": 5.365, "c": 4.05}, "sites": [["La", "1a", 0, 0, 0], ["Ni", "2c", "1/3", "2/3", 0], ["Pt", "3g", 0.5, 0, 0.5]], "relaxed_in": "r²SCAN", "starting_structure": "a calculated one from the Open Quantum Materials Database"}, "values": {"is_altermagnet": false, "largest_spin_moment_within_a_sphere_μB": 0.39}, "ground_state": {"method": "r²SCAN", "program": "dft", "energy_above_hull_meV_per_atom": 0, "magnetic_order": "antiferromagnetic", "kind_of_order_is_decided_in_this_method": false}, "notes_on_the_results": {"notes": ["In the calculated order, spins are parallel out to 3.10 Å, and opposed in all of the Ni–Ni pairs at 4.05 Å and in all at 5.10 Å. The real crystal's pattern can be another.", "It isn't an altermagnet, since a translation takes one spin's atoms to the other's, which makes the two spins' bands the same at every k-point. None of the orders that were searched is one.", "The remaining notes are on the crystal's structure and ground state.", "The magnetic order is undecided, since the lowest states are too close to rank with confidence. DFT often gives a metal weak moments that the real one lacks, so this one's may not be real.", "The moments vanish in a run with spin–orbit coupling, so the magnetic order that is given may exist only without it."]}}